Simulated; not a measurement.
{"formula": "Cu2ZnO4", "space_group": "Fd-3m", "property": "vacancy", "of": {"defect": "Zn vacancy", "charge": 0}, "method": {"name": "r²SCAN supercell, relaxed in a fixed cell", "program": "dft", "known_error": "In 25 pure metals the vacancy's energy was 0.3 eV from the measured one on average and up to 1.1 eV off, and five vacancies other than O's in compounds with a gap were 0.2 to 1.1 eV too low; no alloy or metallic compound was checked, and of magnetic compounds only two oxides, whose O vacancies were 0.3 and 0.9 eV too high."}, "notes": ["It is in a ferromagnetic supercell of 84 atoms that repeats every 10.1 Å.", "In the compound the chemical potential of Zn is at most its element's, and wherever it is lower, the vacancy costs less by as much.", "Only the neutral defect was calculated, though in a crystal with a gap a charged one may cost less.", "The remaining notes are on the crystal's structure and ground state.", "A non-collinear magnetic order, of which none was calculated, may be lower.", "r²SCAN can choose the wrong magnetic order, or give one to a crystal that really has none."], "caution": "Some of these results are doubtful; see the notes after them.", "values": {"formation_energy_with_its_atom_put_in_its_element_eV": 5.97, "the_same_with_no_atom_moved_eV": 6.14, "element_as": "hcp Zn (space group P6_3/mmc)", "change_of_net_moment_muB": -2.0}, "structure": {"origin_choice": 2, "cell": {"a": 8.268}, "sites": [["Cu", "16c", 0, 0, 0], ["Zn", "8b", 0.375, 0.375, 0.375], ["O", "32e", 0.239, 0.239, 0.239]], "relaxed_in": "r²SCAN", "starting_structure": "a calculated one from the Materials Project"}, "ground_state": {"method": "r²SCAN", "program": "dft", "energy_above_hull_meV_per_atom": 0, "magnetic_order": "ferromagnetic"}, "notes_on_the_results": {"notes": ["Relaxing moves the nearest atoms: 4 O by 0.07 Å outwards.", "The crystal's gap in r²SCAN is 0.34 eV, and the vacancy leaves 2.0 holes in the valence band or near it. Electrons or holes crowd the band of so small a cell, and an estimate of that, 0.03 eV, has been taken off the energy.", "Many real oxides, nitrides and halides trap a hole on one or two anions beside a cation's vacancy, and a functional without exact exchange tends to spread it. So such a vacancy's empty levels may lie much deeper in the gap, and nothing here shows that it is a shallow acceptor.", "A learned potential (PET-OMat) gave DFT its first guess. It also pushed the atoms around this vacancy to look for other minima, and the lowest that it reached in that way led DFT to a higher form. A further starting structure for DFT had a new bond between two of the vacancy's anions. That gave no clearly lower form. Also relaxed: the same site from a pushed guess, 0.63 eV higher (its largest move is O's 1.86 Å, its shortest new contact is O–O at 1.24 Å and its highest filled level lies about 0.2 eV above the valence band); the same site from a starting structure with bonded anions, 0.70 eV higher (its largest move is O's 1.05 Å and its shortest new contact is O–O at 1.22 Å).", "The remaining notes are on the crystal's structure and ground state.", "Without a U, the gap in r²SCAN of a compound with moments on an open d shell can be several times too narrow."]}, "run_times": {"this_property": ["The learned potential PET-OMat, relaxations of a supercell with a vacancy (83 atoms, 1 defect position): 67 s on 16 vCPUs (AMD EPYC).", "r²SCAN relaxation in a fixed cell, 4 runs (18 k-points, spin-polarised): from 2.0 min (84 atoms, 5 steps) to 7.5 min (83 atoms, 9 steps) on 16 vCPUs (AMD EPYC), summing to 16 min.", "r²SCAN single point, 6 runs (spin-polarised): from 53 s (14 atoms, 360 k-points) to 4.0 min (83 atoms, 60 k-points) on 16 vCPUs (AMD EPYC), summing to 12 min.", "r²SCAN single point (14 atoms, 108 k-points, spin-polarised): 17 s on 4 vCPUs (AMD EPYC).", "Together these used 7.7 vCPU-hours.", "Its runs, timed or not, include those on the perfect crystal, but not any shared ones behind its element's energy."]}}